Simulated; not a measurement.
{"formula": "ZrIrP", "space_group": "Pnma", "property": "relaxed structure and formation energy", "method": {"name": "r²SCAN", "program": "our DFT code", "known_error": "On compounds other than oxides and halides in our tests, it missed measured formation enthalpies by 0.06 eV per atom and volumes by 1.6% on average. Its competing phases and elements may have used any of our builds. Put on one zero, their energies agreed within 0.13 meV per atom in nine of ten, but about one magnetic run in fifty ended in another state."}, "notes": ["A learned potential took the relaxation's first steps, and DFT finished it. No distortion of lower symmetry was looked for, except any that an order of spins or orbitals brings, so the crystal may be unstable against one.", "The values with spin–orbit coupling rest on a further run, with no atom moved. All the others leave it out. In our tests on six compounds, our DFT code and VASP differed by 0.01 eV per atom on average in the coupling's effect on the formation energy.", "The hull is built from a list of measured and predicted phases of these elements, in the same method. Most of those were relaxed by a learned potential and then loosely by DFT, which in a few left the potential's cell as it was.", "In our tests the cohesive energies of 22 transition metals missed by 0.4 eV per atom on average, and a compound carries its elements' errors in proportion.", "The states at the Fermi level are averaged over about 0.1 eV.", "The formation energy is relative to ω-Zr (lower in r²SCAN than its usual form), fcc Ir and black P (measured enthalpies usually start from red P or else from white P, which lies higher).", "Our list of phases has no other structure of this formula, so none was compared."], "structure": {"cell": {"a": 6.528, "b": 3.829, "c": 7.38}, "sites": [["Zr", "4c", 0.0251, 0.25, 0.1776], ["Ir", "4c", 0.1437, 0.25, 0.5641], ["P", "4c", 0.2621, 0.25, 0.8776]], "relaxed_in": "r²SCAN", "before_relaxation": {"source": "a calculated one, made by putting other elements into a structure from the Materials Project or the Crystallography Open Database and relaxing it with the learned potential PET-OMat", "space_group": "Pnma", "cell": {"a": 6.548, "b": 3.844, "c": 7.419}, "sites": [["Zr", "4c", 0.0264, 0.25, 0.177], ["Ir", "4c", 0.1503, 0.25, 0.5594], ["P", "4c", 0.2598, 0.25, 0.8751]]}}, "values": {"formation_energy_eV_per_atom": -1.261, "energy_above_hull_meV_per_atom": 0, "cohesive_energy_eV_per_atom": 6.66, "band_gap_eV": 0.0, "states_at_fermi_level_per_eV_per_atom": 0.13, "unenhanced_sommerfeld_coefficient_mJ_per_K2_per_mol_of_atoms": 0.31, "density_g_per_cm3": 11.32, "volume_Å3_per_atom": 15.37, "magnetic_order": "none", "formation_energy_with_spin_orbit_eV_per_atom": -1.246, "band_gap_with_spin_orbit_eV": 0.0, "states_at_fermi_level_with_spin_orbit_per_eV_per_atom": 0.14, "dimensions_of_bonding": 3, "is_polar": false, "nearest_neighbours_Å": {"Ir–P": 2.44, "Zr–P": 2.7}, "neighbours": {"Zr": "5 P (1 at 2.70, 2 at 2.71 and 2 at 2.79 Å), 6 Ir at 2.92 to 3.06 Å and 4 Zr (2 at 3.26 and 2 at 3.43 Å) [1 more P at 3.70 Å]", "Ir": "4 P (3 at 2.44 and 1 at 2.53 Å), 2 Ir at 2.84 Å and 6 Zr at 2.92 to 3.06 Å [IrP₄ tetrahedron, angles 99 to 117°]", "P": "4 Ir (3 at 2.44 and 1 at 2.53 Å) and 5 Zr (1 at 2.70, 2 at 2.71 and 2 at 2.79 Å)"}, "lowest_mixture_of_other_formulas": [{"formula": "Zr2Ir4P3", "space_group": "P-62m", "share_of_atoms": 0.429, "formation_energy_eV_per_atom": -1.05, "structure_is_by_analogy": true}, {"formula": "ZrP", "space_group": "P6_3/mmc", "share_of_atoms": 0.381, "formation_energy_eV_per_atom": -1.557, "structure_is_from": "the Materials Project"}, {"formula": "ZrIr3", "space_group": "Pm-3m", "share_of_atoms": 0.191, "formation_energy_eV_per_atom": -0.802, "structure_is_from": "the Materials Project"}], "energy_above_that_mixture_meV_per_atom": -65}, "notes_on_the_results": {"notes": ["Through its 5 P, Zr shares edges with 6 Zr and 6 Ir, and corners with 8 Zr (Zr–P–Zr 136 to 139°) and 8 Ir. Through its 4 P, Ir shares edges with 6 Zr and 2 Ir, and corners with 8 Zr and 8 Ir (Ir–P–Ir 104 to 128°).", "The relaxed crystal is itself among the listed phases, one built by analogy with a form of ZrRhP.", "No lower state came from starting with parallel spins.", "It has no gap, as the valence and conduction bands overlap, by at least 0.33 eV.", "With spin–orbit coupling it has no gap, as the valence and conduction bands overlap by at least 0.25 eV. Without it there is none, as they overlap by at least 0.33 eV. The two overlaps come from different k-points, so a change in them needn't all be the coupling's."]}, "run_times": {"relaxation_and_ground_state": ["The learned potential PET-MAD, first guess at the structure, which DFT may not use (12 atoms): 20 s on 4 vCPUs (AMD EPYC).", "Our DFT code, r²SCAN single point, 4 runs (12 atoms): from 10 s (168 k-points, light settings) to 19 s (168 k-points, spin-polarised, light settings) on 4 vCPUs (AMD EPYC), summing to 63 s.", "Our DFT code, r²SCAN single point (12 atoms, 500 k-points): 6 s on 16 vCPUs (AMD EPYC).", "Our DFT code, r²SCAN relaxation (12 atoms, 224 k-points, 6 steps): 12 s on 16 vCPUs (AMD EPYC).", "Our DFT code, r²SCAN single point with band energies, 2 runs (12 atoms, 240 k-points): 9 s (bands at 220 k-points) and 17 s (bands at 692 k-points) on 16 vCPUs (AMD EPYC).", "Our DFT code, r²SCAN single point with band energies, 2 runs (12 atoms, 240 k-points): 16 s (bands at 14 k-points) and 16 s (bands at 10 k-points) on 4 vCPUs (AMD EPYC).", "Our DFT code, r²SCAN single point with density of states (12 atoms, 108 k-points, 864-point k-mesh for the density of states): 9 s on 16 vCPUs (AMD EPYC).", "Our DFT code, r²SCAN+SOC single point with density of states (12 atoms, 108 k-points, 864-point k-mesh for the density of states): 23 s on 16 vCPUs (AMD EPYC).", "Our DFT code, r²SCAN+SOC single point with band energies (12 atoms, 108 k-points, bands at 14 k-points): 13 s on 16 vCPUs (AMD EPYC).", "Together these used 31 vCPU-minutes."]}}